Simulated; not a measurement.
{"formula": "Ba2Au3SnGe4", "space_group": "P-4m2", "property": "optical response and colour of a metal", "method": {"name": "r²SCAN", "program": "dft", "known_error": "In our tests on 21 metals, its reflectance near 633 nm missed the measured one by 4 percentage points in the median, but by 19 to 28 in copper, TiN and AuAl₂, and in an earlier test by 38 in VN."}, "notes": ["The spectrum is that of independent particles, without local fields or spin–orbit coupling. The free electrons' damping isn't calculated, but taken as 0.1 eV. The transitions between bands are smeared by 0.1 eV, and their lifetimes, which would smooth peaks and dips, are left out.", "A reflectance is a flat surface's at normal incidence, and the colour is that of its mirror reflection in daylight. They and ε are means over polarisations. The film is free-standing and has that mean ε, and the sunlight is AM1.5G. The sphere is far smaller than the wavelength, and a value for a range is a mean over photon energy. The dip is the lowest clear local minimum from 390 to 750 nm, and its place is only rough.", "r²SCAN puts the filled d bands of Au too high, so any transitions from them begin too low, in a true metal by some tenths of an eV.", "The lowest plasmon is taken as the first energy at which ε₁ rises through zero with an ε₂ under 2, or under 5 if that zero is sharp. The strongest peak of energy loss can lie far higher. Over 8 eV ε₁ often grazes zero, so the plasmon can be many eV wide, and another zero could have counted. Its energy hasn't been tested against measurement."], "structure": {"cell": {"a": 4.661, "c": 10.853}, "sites": [["Ba", "2g", 0, 0.5, 0.2602], ["Au", "1a", 0, 0, 0], ["Au", "2g", 0, 0.5, 0.618], ["Sn", "1b", 0.5, 0.5, 0], ["Ge", "1c", 0.5, 0.5, 0.5], ["Ge", "1d", 0, 0, 0.5], ["Ge", "2g", 0, 0.5, 0.8588]], "relaxed_in": "r²SCAN", "starting_structure": "a calculated one from the Alexandria database"}, "values": {"unscreened_plasma_energy_of_free_electrons_eV": 3.45, "least_unscreened_plasma_energy_over_polarisations_eV": 1.88, "polarisation_of_plasmon_and_onset": "across c", "lowest_plasmon_eV": 12.09, "interband_onset_eV": null, "reflectance_percent": {"450 nm": 49, "550 nm": 57, "633 nm": 56, "650 nm": 55}, "permittivity_at_633_nm": {"ε1": 0.27, "ε2": 21}, "dip_in_reflectance": {"wavelength_nm": 740, "reflectance_percent": 52}, "interband_ε2": {"0.5 eV": 95, "0.75 eV": 55, "1 eV": 31, "1.25 eV": 20, "1.5 eV": 15, "2 eV": 21, "3 eV": 14, "5 eV": 5.9}, "colour_CIELAB": {"L*": 79, "a*": -1, "b*": 6, "C*": 6}, "sunlight_absorbed_by_an_opaque_piece_percent": 40, "daylight_through_a_10_nm_film_percent": 25, "width_of_hyperbolic_range_eV": 0.0, "absorption_of_a_small_sphere_in_water_um2_per_um3": {"400 to 700 nm": 16, "700 to 1350 nm": 5.9}, "mean_interband_ε2_from_800_to_2500_nm": 39}, "ground_state": {"method": "r²SCAN", "program": "dft", "energy_above_hull_meV_per_atom": 44, "magnetic_order": "none"}, "notes_on_the_results": {"notes": ["The free electrons' plasma energy is 3.45 eV (4.0 across c and 1.9 along c). The plasmon is given for light polarised across c, where the crystal conducts best. With the transitions between bands, the lowest plasmon lies at 12.09 eV, where that polarisation's ε₁ rises through zero and ε₂, with the free electrons' part, is 0.90.", "Up to 8 eV, the mean ε₂ of the transitions between bands has a local peak of 21 at 2.0 eV. For light polarised across c, the ε₂ of the transitions between bands is already over 1 at 0.3 eV, the lowest energy that is looked at, so no onset is given. A clear window, in which it stays under 1 just above the plasmon, is looked for only where the plasmon lies under 5 eV.", "At 633 nm, by axis, ε is −3.5 + 19i across c and 7.9 + 25i along c. Depending on the polarisation, it reflects 57% across c and 53% along c, a contrast of 4 points.", "The absorption of a small sphere of it in water has no strong, clear peak between 0.5 and 5 eV, but rises to 85 μm² per μm³ by 5 eV. The sphere's plasmon needs ε₁ near −3.5 and a small ε₂.", "From 1.19 eV to 2.83 eV, ε₁ is negative for one polarisation and positive for another, and that is the widest of several such stretches. But to count as hyperbolic it has to be larger in size than ε₂ in both, and no such range is 0.05 eV wide. Within that stretch it comes nearest at 1.48 eV, where ε is −9.9 + 16i across c and 8.7 + 14i along c."]}, "run_times": {"this_property": ["r²SCAN single point with independent-particle optics (10 atoms, 256 k-points, 128-point k-mesh for the optics, 150 bands, k·p interpolation between the k-points): 1.9 min on 4 vCPUs (AMD EPYC)."]}}